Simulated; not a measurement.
{"formula": "Mn5SiC", "space_group": "Cmcm", "property": "relaxed structure and formation energy", "method": {"name": "r²SCAN", "program": "dft", "known_error": "On magnetic metals in our tests, it missed measured formation enthalpies by 0.08 eV per atom and volumes by 2% on average. Its competing phases and elements may have used one too. Put on one zero, their energies agreed within 0.13 meV per atom in nine of ten, but about one magnetic run in fifty ended in another state."}, "notes": ["The hull is built from a list of measured and predicted phases of these elements, in the same method. Most of those were relaxed by a learned potential and then loosely by DFT, which in a few left the potential's cell as it was.", "In our tests the cohesive energies of 22 transition metals missed by 0.4 eV per atom on average, and a compound carries its elements' errors in proportion.", "The states at the Fermi level are averaged over about 0.1 eV.", "A label such as Mn1 counts that element's sites, in the structure's order.", "Our list of phases has no other structure of this formula, so none was compared.", "r²SCAN can give a metal moments that are too large, or that the real one lacks, and can choose the wrong order.", "r²SCAN's large moments on Mn made several metals' volumes over 5% too large in our tests."], "values": {"formation_energy_eV_per_atom": -0.18, "energy_above_hull_meV_per_atom": 15, "cohesive_energy_eV_per_atom": 4.24, "band_gap_eV": 0.0, "states_at_fermi_level_per_eV_per_atom": 0.56, "unenhanced_sommerfeld_coefficient_mJ_per_K2_per_mol_of_atoms": 1.33, "density_g_per_cm3": 6.69, "volume_Å3_per_atom": 11.17, "magnetic_order": "ferrimagnetic", "kind_of_order_is_decided_in_this_method": true, "net_moment_μB_per_formula_unit": 5.34, "dimensions_of_bonding": 3, "is_polar": false, "nearest_neighbours_Å": {"Mn–C": 2.0, "Mn–Si": 2.33}, "neighbours": {"Mn1": "2 Si at 2.55 Å, 10 Mn (2 at 2.59, 4 at 2.67 and 4 at 2.95 Å) and 2 C at 2.69 Å", "Mn2": "2 C at 2.25 Å (159° apart), 10 Mn (4 at 2.52, 4 at 2.64 and 2 at 2.87 Å) and 2 Si at 2.60 Å", "Mn3 and Mn4": "2 C at 2.00 to 2.01 Å (102° apart), 2 Si at 2.33 to 2.47 Å and 9 Mn at 2.39 to 2.87 Å", "Mn5": "1 C at 2.08 Å, 3 Si (2 at 2.64 and 1 at 2.76 Å) and 11 Mn at 2.64 to 3.01 Å", "Si": "12 Mn at 2.33 to 2.76 Å [icosahedron]", "C": "8 Mn (7 at 2.00 to 2.25 and 1 at 2.69 Å)"}, "shortest_distances_of_other_pairs_Å": {"Si–Si": 3.98}, "lowest_mixture_of_other_formulas": [{"formula": "Mn3Si", "space_group": "I4/mmm", "share_of_atoms": 0.571, "formation_energy_eV_per_atom": -0.283, "structure_is_from": "our own calculations"}, {"formula": "Mn2C", "space_group": "Pnnm", "share_of_atoms": 0.429, "formation_energy_eV_per_atom": -0.077, "structure_is_by_analogy": true}], "energy_above_that_mixture_meV_per_atom": 15}, "measured": ["Measured at an unlisted temperature, in space group Cmc2_1: a = 10.198 Å, b = 8.035 Å and c = 7.630 Å (Bulletin de la Societe Francaise de Mineralogie et de Cristallographie 93, 171, 1970; COD 1008107). The relaxed volume is the same. The relaxed crystal is more symmetric than the measured one: its cell's shape differs by strains of up to 1.2%, and its atoms are displaced by up to 0.09 Å.", "The measured magnetic order is ferrimagnetic, at 4 K, by neutron diffraction, on a powder, for the crystal whose published structure has space group Cmc2_1 (Messegee et al., Chemistry of Materials, 2025).", "The measured net moment is 2.1 μB per formula unit, at 3 K, by magnetisation measurements, on a powder, for the crystal whose published structure has space group Cmc2_1 (Messegee et al., Chemistry of Materials, 2025).", "The measured ordered moment of its Mn atoms is 2.42 μB, the largest of six sites, at 4 K, by neutron diffraction, on a powder, for the crystal whose published structure has space group Cmc2_1 (Messegee et al., Chemistry of Materials, 2025).", "The measured Curie temperature is 284 K, by magnetic susceptibility, on a powder, for the crystal whose published structure has space group Cmc2_1 (Messegee et al., Chemistry of Materials, 2025).", "The measured Sommerfeld coefficient is 83.13 mJ/K² per mole of formula units, from 5 to 21 K, from the heat capacity, on a polycrystal, for the crystal whose published structure has space group Cmc2_1 (Messegee et al., Chemistry of Materials, 2025).", "A real order can be non-collinear, or repeat over a longer distance than any of the few arrangements that are calculated.", "A measured moment includes the orbital part, which a calculation without spin–orbit coupling leaves out.", "An ordered moment that is measured by neutrons includes the orbital part, and in an antiferromagnet is lowered by zero-point fluctuations of the spins, while a calculated one is the spin within a sphere.", "Measured on Mn5SiC (Cmc21): Sommerfeld coefficient 11.9 mJ/(K² mol of atoms) (from 5 to 21 K, from the heat capacity, on a polycrystal).", "Measured on Mn5SiC (Cmc21): density 6.67 g/cm³ (X-ray density, X-ray diffraction).", "Measured on Mn5SiC (Cmc21): net moment 0.3 μB/atom (at 3 K, by magnetisation measurements, on a powder).", "Measured on Mn5SiC (Cmc21): volume 11.16 Å³/atom (diffraction)."], "structure": {"cell": {"a": 10.192, "b": 8.13, "c": 7.548}, "sites": [["Mn", "4c", 0, 0.0425, 0.25], ["Mn", "4c", 0, 0.6364, 0.25], ["Mn", "8e", 0.3767, 0, 0], ["Mn", "8g", 0.1244, 0.3197, 0.25], ["Mn", "16h", 0.1475, 0.1628, 0.5595], ["Si", "8g", 0.2487, 0.0785, 0.25], ["C", "8f", 0, 0.3124, 0.0436]], "relaxed_in": "r²SCAN", "before_relaxation": {"source": "a measured one from the Crystallography Open Database", "space_group": "Cmc2_1", "cell": {"a": 10.198, "b": 8.035, "c": 7.63}, "sites": [["Mn", "4a", 0, 0.0454, 0], ["Mn", "4a", 0, 0.3614, 0.4908], ["Mn", "8b", 0.1211, 0.3204, 0.9875], ["Mn", "8b", 0.1252, 0.4944, 0.238], ["Mn", "8b", 0.1469, 0.1592, 0.6769], ["Mn", "8b", 0.1478, 0.1648, 0.2959], ["Si", "8b", 0.248, 0.0782, 0.99], ["C", "4a", 0, 0.312, 0.2069], ["C", "4a", 0, 0.312, 0.7709]]}}, "notes_on_the_results": {"notes": ["DFT reaches this structure both by itself and after a learned potential has taken the relaxation's first steps. No distortion of lower symmetry was looked for, except any that an order of spins or orbitals brings, so the crystal may be unstable against one.", "The crystal's relaxation began in space group Cmc2_1 with 28 atoms in the primitive cell, and ended within 0.03 Å of the higher symmetry of space group Cmcm.", "The formation energy is relative to antiferromagnetic δ-Mn (lower in r²SCAN than its usual form), diamond Si and graphite."]}, "run_times": {"relaxation_and_ground_state": ["The learned potential PET-OMat, first guess at the structure, which DFT may not use (28 atoms): 8 s on 4 vCPUs (Intel Xeon).", "r²SCAN single point, 2 runs (28 atoms, spin-polarised): 75 s (32 k-points) and 2.1 min (36 k-points) on 4 vCPUs (AMD EPYC).", "r²SCAN single point, 165 runs (spin-polarised): from 22 s to 5.6 min (both of those: 28 atoms, 144 k-points, light settings) on 16 vCPUs (AMD EPYC), summing to 3.2 h.", "r²SCAN relaxation, 18 runs (28 atoms, spin-polarised): from 31 s (128 k-points, 2 steps) to 6.5 min (128 k-points, 8 steps) on 16 vCPUs (AMD EPYC), summing to 58 min.", "r²SCAN single point, 35 runs (spin-polarised, light settings): from 4.2 min to 26 min (both of those: 28 atoms, 144 k-points) on 32 vCPUs, summing to 6.3 h.", "r²SCAN single point, 10 runs (28 atoms, 144 k-points, spin-polarised, light settings): 2.5 to 14 min each on 16 vCPUs (AMD EPYC), summing to 68 min.", "r²SCAN single point, with its SCF unconverged, 21 runs (spin-polarised, light settings): from 7.6 min (56 atoms, 72 k-points) to 32 min (28 atoms, 144 k-points) on 16 vCPUs (AMD EPYC), summing to 5.3 h.", "r²SCAN relaxation (28 atoms, 128 k-points, spin-polarised, 10 steps): 33 min on 16 vCPUs (AMD EPYC).", "r²SCAN relaxation, 3 runs (28 atoms, 128 k-points, spin-polarised): from 39 min (12 steps) to 79 min (17 steps) on 32 vCPUs (AMD EPYC), summing to 2.8 h.", "r²SCAN relaxation, with its SCF unconverged, 3 runs (28 atoms, 128 k-points, spin-polarised): from 7.8 min (2 steps) to 27 min (4 steps) on 16 vCPUs (AMD EPYC), summing to 55 min.", "r²SCAN single point with band energies (28 atoms, 300 k-points, bands at 139 k-points, spin-polarised): 3.2 min on 16 vCPUs (AMD EPYC).", "Together these used 488 vCPU-hours."]}}